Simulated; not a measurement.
{"formula": "C8H3ClN3OS4", "space_group": "Pna2_1", "property": "magnetic ground state among collinear orders", "method": {"name": "r²SCAN+rVV10", "program": "dft", "known_error": "On metals with no moment on V to Ni or in an f shell in our tests, it told rightly whether a magnet has a net moment or is an antiferromagnet in 4 of 7, gave moments to 7 of 18 that have no magnetic order, and made weak magnets' moments several times too large. Its competing phases and elements may have used any of our builds. Put on one zero, their energies agreed within 0.13 meV per atom in nine of ten, but about one magnetic run in fifty ended in another state."}, "notes": ["The moments are spins alone, and a site's is that within a sphere whose radius is about 0.4 of its atom's shortest bond.", "A label such as C6 counts that element's sites, in the structure's order.", "The polarisation is averaged over about 0.1 eV.", "Without a U, r²SCAN+rVV10 can turn an insulating salt or complex with moments into a metal."], "caution": "Some of these results are doubtful; see the notes after them.", "values": {"magnetic_order": "ferromagnetic", "kind_of_order_is_decided_in_this_method": false, "net_moment_μB_per_formula_unit": 0.97, "magnetisation_T": 0.041, "site_moments_μB": {"C6": 0.03, "O": 0.05, "N2": 0.13, "N3": 0.07, "S3": 0.04}, "spin_polarisation_at_fermi_level_percent": 69, "list_of_orders": [{"order": "parallel spins", "energy_meV_per_magnetic_atom": 0}, {"order": "no moments", "energy_meV_per_magnetic_atom": 18.8}]}, "structure": {"cell": {"a": 9.129, "b": 23.271, "c": 5.256}, "sites": [["C", "4a", 0.1093, 0.1681, 0], ["C", "4a", 0.1337, 0.1102, 0.0455], ["C", "4a", 0.1809, 0.2118, 0.1482], ["C", "4a", 0.1767, 0.4005, 0.1964], ["C", "4a", 0.1969, 0.6356, 0.893], ["C", "4a", 0.2189, 0.6969, 0.854], ["C", "4a", 0.2309, 0.0941, 0.2361], ["C", "4a", 0.2346, 0.8802, 0.9042], ["H", "4a", 0.1264, 0.9002, 0.8954], ["H", "4a", 0.2238, 0.8335, 0.8894], ["H", "4a", 0.2135, 0.391, 0.5854], ["O", "4a", 0.1581, 0.7344, 0.9875], ["N", "4a", 0.106, 0.4163, 0.028], ["N", "4a", 0.1097, 0.6169, 0.0786], ["N", "4a", 0.1506, 0.2661, 0.094], ["S", "4a", 0.0075, 0.8068, 0.2719], ["S", "4a", 0.0378, 0.2783, 0.8664], ["S", "4a", 0.0924, 0.5482, 0.1053], ["S", "4a", 0.228, 0.5236, 0.8017], ["Cl", "4a", 0.0418, 0.0585, 0.8716]], "relaxed_in": "r²SCAN+rVV10", "starting_structure": "a measured one from the Crystallography Open Database"}, "ground_state": {"method": "r²SCAN+rVV10", "program": "dft", "energy_above_hull_meV_per_atom": 352}, "notes_on_the_results": {"notes": ["By their coarse meshes of k-points, the list's energies can be several meV off.", "Its volume ends 6% smaller than in the measured structure from which it began. The calculation leaves out thermal and zero-point expansion.", "The magnetic order is undecided, since a rougher run with opposed spins, which are slight within the atomic spheres, ended near or below parallel spins and wasn't followed up. The values are for the lowest of the other states. DFT often gives a metal weak moments that the real one lacks, so this one's may not be real.", "No state is clearly lower than this one, of those found from seven collinear starts. The list's distances and energies, per magnetic atom, are from rougher runs with fewer k-points, on the structure relaxed from parallel spins. With the two compared states relaxed and with the full k-points, the best other state lies 9.1 meV per magnetic atom higher. Most of the moment lies outside the spheres of the atoms that count as magnetic, so these energies aren't couplings between those atoms' spins. One rougher run, whose opposed spins are slight within the atomic spheres, ended 1.5 meV per magnetic atom below parallel spins, and isn't counted among the other states. So parallel spins may lead by less or not at all. The atoms that count as magnetic here are 2/3 of the N.", "The minority spin has a gap of 1.20 eV, with the Fermi level within 0.05 eV of its upper edge."]}}